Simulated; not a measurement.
{"formula": "Rb2Pt(CN)4", "space_group": "Imma", "property": "electric field gradients and quadrupole couplings", "method": {"name": "r²SCAN", "program": "dft", "known_error": "In our tests on 74 crystals, 83 quadrupole couplings of various elements lay typically 10% from the measured ones, and within 25% four times in five, though small ones can be far off."}, "notes": ["The gradients are for atoms at rest. Vzz is the tensor's principal value of largest size. A coupling is the size of eQVzz/h, for the isotope's tabulated quadrupole moment Q (Stone, IAEA, INDC(NDS)-0833, 2021). A site's number counts its element's sites in the structure's order.", "Spin–orbit coupling is left out, which can move the gradients at and beside Pt. In our tests it moved some heavy elements' by next to nothing, and Bi's in Bi₂Se₃ by over half.", "The remaining notes are on the crystal's structure and ground state.", "The gap in r²SCAN is typically 20 to 30% too narrow, by our tests.", "With spin–orbit coupling a gap in r²SCAN is usually too narrow, so it needn't be nearer the real one than the gap without."], "caution": "Some of these results are doubtful; see the notes after them.", "values": {"sites": {"Rb1": {"Vzz_1e21_V_per_m2": -1.62, "asymmetry": 0.36, "isotope": "87Rb", "quadrupole_coupling_size_MHz": 5.21, "highest_NQR_line_MHz": 2.66}, "Rb2": {"Vzz_1e21_V_per_m2": -1.01, "asymmetry": 0.97, "isotope": "87Rb", "quadrupole_coupling_size_MHz": 3.27, "highest_NQR_line_MHz": 1.88}, "Pt": {"Vzz_1e21_V_per_m2": null}, "C1": {"Vzz_1e21_V_per_m2": -5.41, "asymmetry": 0.05}, "C2": {"Vzz_1e21_V_per_m2": -5.44, "asymmetry": 0.05}, "N1": {"Vzz_1e21_V_per_m2": -7.69, "asymmetry": 0.09, "Vzz_axis": "along b (towards a neighbouring C)", "isotope": "14N", "quadrupole_coupling_size_MHz": 3.8, "highest_NQR_line_MHz": 2.93}, "N2": {"Vzz_1e21_V_per_m2": -7.63, "asymmetry": 0.01, "Vzz_axis": "towards a neighbouring C", "isotope": "14N", "quadrupole_coupling_size_MHz": 3.77, "highest_NQR_line_MHz": 2.84}}}, "structure": {"cell": {"a": 7.435, "b": 11.167, "c": 11.184}, "sites": [["Rb", "4a", 0, 0, 0], ["Rb", "4e", 0, 0.25, 0.7221], ["Pt", "4c", 0.25, 0.25, 0.25], ["C", "8g", 0.25, 0.0727, 0.25], ["C", "8i", 0.2373, 0.25, 0.0733], ["N", "8g", 0.25, 0.5315, 0.25], ["N", "8i", 0.2206, 0.25, 0.9699]], "relaxed_in": "r²SCAN", "starting_structure": "a measured one from the Crystallography Open Database"}, "ground_state": {"method": "r²SCAN", "program": "dft", "energy_above_hull_meV_per_atom": 0, "magnetic_order": "none"}, "notes_on_the_results": {"notes": ["In 10²¹ V/m², Vzz comes out as +58.1 (asymmetry 0.00) at Pt. That isn't given as a value, since it's what is left of large parts that cancel, on which our codes have disagreed.", "By Löwdin's projections, N1's p orbital along the axis of Vzz holds 1.49 electrons, and the two across it 1.18 each on average; N2's p orbital along the axis of Vzz holds 1.49 electrons, and the two across it 1.18 each on average. These counts move charge from anions to cations, so they compare only between sites with like neighbours, and to about 0.03 electron. In our tests such counts followed large changes of a gradient, but not always those of about 10%.", "Where the asymmetry is near 1, Vzz's sign and axis say little."]}, "run_times": {"this_property": ["r²SCAN single point with electric field gradients (22 atoms, 96 k-points): 10 s on 16 vCPUs (AMD EPYC).", "r²SCAN single point (22 atoms, 96 k-points): 12 s on 16 vCPUs (AMD EPYC).", "Together these used 5.9 vCPU-minutes."]}}